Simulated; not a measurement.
{"formula": "Ca2CuF8", "space_group": "C2/m", "property": "surface energy and band edges", "of": {"face": "(1 1 0)", "terminations": ["F, with F at 0.37 Å and Cu at 0.63 Å beneath it as cut", "F, with Ca at 0.19 Å beneath it as cut"]}, "method": {"name": "r²SCAN on a slab, with HSE06 for the band edges that are marked so", "program": "dft", "known_error": "Magnets with a gap are untested, and on ten faces of other crystals ionisation energies were on average 0.8 eV too low in r²SCAN and 0.4 eV off in HSE06, and up to 1.7 and 1.1 too low."}, "notes": ["The slab was started in the crystal's magnetic order, and no other was tried at the face.", "The moments are sizes, for each element's outermost atoms, however deep those lie. Each is within a sphere whose radius is about 0.4 of its atom's shortest bond, so a change in that bond at the face changes the value by that alone.", "The cut breaks 11.8 Ca–F (2.36 to 2.47 Å) and 3.9 Cu–F (1.87 Å) bonds per nm², for the two new faces together.", "The slab's two sides differ, so its energy and stress are their means, and any pair of numbers is in the order of the terminations.", "The slab's atoms weren't shaken in DFT, so any distortion that orders the orbitals at the face may have been missed. In our tests with a U on six faces whose ions have a choice of orbitals, shaking lowered two surface energies, by 12 and 23%.", "The slab is bare and stoichiometric. A learned potential (PET-OMat) chose its cut and starting positions, from which r²SCAN relaxed it, with its middle held. A reconstruction may have been missed.", "The remaining notes are on the crystal's structure and ground state.", "r²SCAN can choose the wrong magnetic order, or give one to a crystal that really has none."], "caution": "Some of these results are doubtful; see the notes after them.", "structure": {"cell": {"a": 9.458, "b": 7.185, "c": 4.435, "beta": 110.17}, "sites": [["Ca", "4i", 0.3409, 0, 0.6407], ["Cu", "2a", 0, 0, 0], ["F", "4i", 0.1124, 0, 0.7626], ["F", "4i", 0.4082, 0, 0.1903], ["F", "8j", 0.1301, 0.177, 0.2621]], "relaxed_in": "r²SCAN", "starting_structure": "a calculated one from the Alexandria database", "slab": {"atoms": 66, "thickness_A": 16.8, "surface_cell": {"a": 5.94, "b": 8.87, "gamma": 105.9}}}, "values": {"mean_surface_energy_J_per_m2": 0.57, "ionisation_energy_eV": [9.47, 7.5], "electron_affinity_eV": [9.11, 7.14], "ionisation_energy_hse06_eV": [10.42, 8.85], "electron_affinity_hse06_eV": [8.91, 7.34], "mean_tensile_surface_stress_averaged_over_directions_N_per_m": 0.3, "outer_atoms_move_out_from_slab_middle_A": [{"F": {"least": -0.19, "greatest": 0.47}}, {"F": -0.05}], "moment_within_spheres_of_topmost_atoms_μB": [{"Cu": 0.48}, {"Cu": 0.6}], "their_moment_within_spheres_in_the_crystal_μB": [{"Cu": 0.6}, {"Cu": 0.6}]}, "ground_state": {"method": "r²SCAN", "program": "dft", "energy_above_hull_meV_per_atom": 40, "magnetic_order": "antiferromagnetic"}, "notes_on_the_results": {"notes": ["The electron affinity lies outside the usual range, so it may be wrong.", "Another cut of this face gives 0.59 J/m², as the mean of its two sides.", "The remaining notes are on the crystal's structure and ground state.", "Without a U, the gap in r²SCAN of a compound with moments on an open d shell can be several times too narrow."]}, "run_times": {"this_property": ["The learned potential PET-OMat, first guess at the structure, which DFT may not use (22 atoms): 11 s on 4 vCPUs (AMD EPYC).", "The learned potential PET-OMat, screening and relaxations of candidate slabs, 3 runs (at most 96 atoms): from 1.8 min (1 face) to 11 min (12 faces) on 16 vCPUs (AMD EPYC), summing to 17 min.", "r²SCAN relaxation in a fixed cell, 10 runs (spin-polarised, cell with vacuum): from 83 s (66 atoms, 9 k-points, 6 steps) to 8.4 min (110 atoms, 24 k-points, 4 steps) on 16 vCPUs, summing to 37 min.", "r²SCAN single point, 17 runs (spin-polarised): from 11 s (22 atoms, 140 k-points) to 11 min (110 atoms, 48 k-points, cell with vacuum) on 16 vCPUs, summing to 50 min.", "r²SCAN single point with band energies, 5 runs (spin-polarised): from 14 s (22 atoms, 75 k-points, bands at 1 k-point) to 17 min (110 atoms, 48 k-points, bands at 14 k-points, cell with vacuum) on 16 vCPUs (Intel Xeon), summing to 39 min.", "r²SCAN single point with band energies (22 atoms, 30 k-points, bands at 1 k-point, spin-polarised): 35 s on 4 vCPUs (Intel Xeon).", "HSE06 single point with band energies (22 atoms, 30 k-points, bands at 6 k-points, spin-polarised): 95 s on 16 vCPUs (Intel Xeon).", "HSE06 single point, 4 runs (spin-polarised, cell with vacuum): from 4.1 min (44 atoms, 6 k-points) to 15 min (66 atoms, 6 k-points) on 16 vCPUs (Intel Xeon), summing to 29 min.", "Together these used 46 vCPU-hours.", "These runs were for 4 cuts of its faces together."]}}